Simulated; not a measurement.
{"formula": "BiZnO3", "space_group": "R3", "property": "point defect", "of": {"defect": "O vacancy", "site": ["O", "9b", 0.0138, 0.3126, 0.8756]}, "method": {"name": "HSE06 supercell at one k-point, with the atoms held where r²SCAN left them after a search in PBEsol, and corrected for its size", "program": "VASP 6.6.1, with our DFT code for the band gap and the permittivities, and pydefect 0.10.1 for the correction", "known_error": "Seven anion vacancies' levels were 0.5 eV from measured ones on average."}, "notes": ["VASP then ran HSE06 on four of the defect's structures and on the perfect cell, with the atoms held. Those are the states that were stable in r²SCAN or might become so, and the hybrid hasn't tested any other charge. The valence-band top is the perfect cell's highest level, moved by r²SCAN's step from its k-point to the true top, and the gap of 1.5 eV is HSE06's by our DFT code. These values leave out spin–orbit coupling, which hardly changes the ground state's gap.", "The remaining notes are on the crystal's structure and ground state.", "The gap of an oxide of Zn, Cd, In or tetravalent Sn in r²SCAN is often half the real one."], "caution": "Some of these results are doubtful; see the notes after them.", "structure": {"cell": {"a": 5.568, "c": 14.167}, "sites": [["Bi", "3a", 0, 0, 0], ["Bi", "3a", 0, 0, 0.2759], ["Zn", "3a", 0, 0, 0.4895], ["Zn", "3a", 0, 0, 0.771], ["O", "9b", 0.0138, 0.3126, 0.8756], ["O", "9b", 0.0292, 0.6181, 0.0458]], "relaxed_in": "r²SCAN", "starting_structure": "a calculated one from the Alexandria database"}, "values": {"host_band_gap_eV": 1.47, "stable_charges": null, "transition_levels": [{"charges": "+2/0", "above_valence_band_eV": null, "below_conduction_band_eV": null}, {"charges": "0/-2", "above_valence_band_eV": null, "below_conduction_band_eV": null}]}, "ground_state": {"method": "r²SCAN", "program": "our DFT code", "energy_above_hull_meV_per_atom": 116, "magnetic_order": "none"}, "notes_on_the_results": {"notes": ["Charges from +2 to −2 were calculated, in a supercell of 60 atoms whose images lie 9.7 Å apart. There, at one mean-value k-point, away from Γ, VASP relaxed 13 defect structures with PBEsol, and then, with r²SCAN, the best at each charge that the defect held. A relaxation stops, often at its first step in the second functional, once it is predicted to gain under 4 meV more in the first or 8 meV in the second, and that gain is counted. One that runs out of steps may have up to 50 meV left. The size correction (after Kumagai and Oba) uses a static permittivity of 24 to 29 by axis. Of two sites it is on the one that is lowest at a charge of 0, by 0.08 eV in PBEsol. Its other charges were started only there, and on another site its levels may differ.", "As the Fermi level rises through the gap, the defect's charge seems to go from +2 to 0, then −2. (+2/0) isn't settled: at a charge of +1, its electron might trap itself in so polar a crystal, and no distortion that would trap it was calculated. Whatever that state's energy, the charges +2 and 0 cross 0.72 eV above the valence-band top and 0.75 eV below the conduction-band bottom. The charge of 0 may not be stable at all, since the state at a charge of +1 may lie lower. (0/−2) isn't settled, and came out 1.08 eV above the valence-band top and 0.39 eV below the conduction-band bottom. It takes more than one electron at once (negative U), and there the charge −1 lies 0.18 eV higher.", "Counting from the valence-band top, the study from r²SCAN's energies, in the same gap, has (+2/0) unsettled at 0.76 eV; (0/−2) at 1.10 eV.", "At a charge of 0, its 2 nearest Bi (at first 2.11 to 2.45 Å away) move about 0.2 Å inwards, and its 2 nearest Zn (at first 2.13 to 2.26 Å away) move about 0.3 Å outwards. At a charge of −2, its 2 nearest Bi (at first 2.11 to 2.45 Å away) move about 0.2 Å inwards, and its 2 nearest Zn (at first 2.13 to 2.26 Å away) move about 0.25 Å outwards. At a charge of +2, its 2 nearest Bi (at first 2.11 to 2.45 Å away) move about 0.15 Å inwards, and its 2 nearest Zn (at first 2.13 to 2.26 Å away) move about 0.3 Å outwards.", "The study in r²SCAN has these doubts, which the hybrid hasn't tested. A separate search, for the crystal's doping limits, found this defect lower, with a formation energy at the valence-band top of 2.75 eV at a charge of −2 and 5.12 eV at −4, though perhaps on another site. So a stable charge or a level may be missing or wrong here.", "The remaining notes are on the crystal's structure and ground state.", "Another structure of this formula, one from the Materials Project in space group P2_1/c, lies 21 meV per atom below the crystal."]}, "run_times": {"this_property": ["Our DFT code, r²SCAN single point (10 atoms, 4×4×4 k-mesh): 6 s on 4 vCPUs (Intel Xeon 6975P-C).", "Our DFT code, HSE06 single point with band energies (10 atoms, 5×5×5 k-mesh, bands at 2 k-points): 54 s on 16 vCPUs (AMD EPYC).", "Our DFT code, r²SCAN single point with band energies (10 atoms, 196 k-points, bands at 4 k-points): 9 s on 4 vCPUs (AMD EPYC).", "Our DFT code, r²SCAN DFPT Γ-point phonons, permittivity and Born charges with their ground state (10 atoms, 6×6×6 k-mesh, further k-points of its own for the field's response): 31 s on 16 vCPUs (AMD EPYC).", "pydefect, finite-size charge corrections, 17 runs: 2 to 3 s each on 4 vCPUs, summing to 42 s.", "Its runs, timed or not, include those on the perfect crystal, and the semilocal search for the defect's structures."]}}